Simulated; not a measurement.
{"material": "amorphous SiO₂/largely crystalline HfO₂ with an oxide layer of 75% Mg and 25% La", "family": "dipole layers between amorphous silica and largely crystalline hafnia", "design": {"dopant": "La", "codopant": "Mg", "share": 75}, "added_cations_1e14_per_cm2": {"La": 1.81, "Mg": 5.44}, "method": "Learned potentials made this structure. NEP89 quenched the two films, and PET-MAD relaxed them, and then, with every mass set to 25 u, melted the middle of the stack at 5000 K, held it at 3200 K for 4.5 ps, cooled it to 1400 K in 9 ps and then to 100 K, and relaxed it. r²SCAN at 500 eV (PAW, Γ point, dipole correction) then relaxed it for up to 12 steps, towards 0.12 eV/Å. Atoms tagged 0 stayed where the potentials put them, and those tagged 2 moved as one body. The undoped stacks' and crystalline oxides' values were calculated beforehand in the DFT code, with the same PAW files. A threshold shift is the vacuum step of a blank, which is the same stack with a layer of HfO₂, less this stack's.", "check_against_measurements": "This method missed its check: for six elements, differences between mean shifts were 0.32 V off, where 0.25 was allowed and predicting no change gives 0.44. That supports a large change's direction, and not its size. The other quantities are unchecked.", "limits": "There is no silicon channel, gate metal or fixed charge, and the layer was put at the interface by hand. The potentials have no explicit long-range electrostatics. PET-MAD's energies favour large dipoles more than r²SCAN's do, so it probably exaggerates differences between layers. The slab's free faces can set its gap. The melt's height is fixed by an assumed volume for each oxide, which the added thickness mostly repeats.", "note": "This is one small glass. Its step scatters from glass to glass by 0.6 to 1.2 V, depending on the layer, so only the mean of many is a prediction. A state's shares are as the DFT code divides it among the atoms, and another division would give other shares.", "zero_of_the_shifts": "The blank only adds HfO₂ to HfO₂, which should shift nothing, yet its vacuum step lies 0.26 ± 0.05 V from that of the stack with no layer, for an unknown cause. So the zero of these shifts is unsure by about that much, and those from the blank were mostly more negative than the measured ones.", "threshold_shift_of_all_cells_V": {"mean": -0.414, "standard_error": 0.083, "cells": 127, "mean_from_the_stack_with_no_layer": -0.152}, "r2SCAN": {"vacuum_step_hafnia_less_silica_eV": -3.405, "slab_gap_eV": 2.562, "highest_filled_state_shares": {"O": 0.96, "Si": 0.03, "Hf": 0.0, "La": 0.0, "Mg": 0.01}, "lowest_empty_state_shares": {"O": 0.4, "Si": 0.0, "Hf": 0.6, "La": 0.0, "Mg": 0.0}, "threshold_shift_V": 1.406, "largest_force_left_eV_per_angstrom": 0.119, "dopants": {"La": {"effective_coordination_number": 3.82, "oxygen_bond_angstrom": 2.333, "share_of_its_oxygens_on_Si": 0.56, "share_of_its_oxygens_on_Hf": 0.67}, "Mg": {"effective_coordination_number": 4.07, "oxygen_bond_angstrom": 1.99, "share_of_its_oxygens_on_Si": 0.5, "share_of_its_oxygens_on_Hf": 0.56}}, "Si_O_Si_bridges": 40, "oxygens_on_one_Si": 16, "O_O_bonds": 0}, "HSE06_on_that_structure": {"vacuum_step_hafnia_less_silica_eV": -3.613, "slab_gap_eV": 3.573}, "structure_from_the_learned_potentials": {"cell_angstrom": [10.5, 10.5, 28.0], "elements": "O O O O Si O O Si O O O Si O O Si O O Si O O O O O O O O O O Si O Si O Si O O Si O Si O O O O Si O Si O O Si O O Si Si Si O O Si O O O O O Si Si O Si Si O Si Si Si O O O O O O O O O O O Hf Hf O Hf Hf O O O O O O O O O O O O O Hf O Hf O Hf O O O Hf O O O O Hf O O O O O Hf O Hf O Hf Hf Hf Hf Hf Hf Hf Hf O O O Hf Hf O O Hf O O O Hf O Hf O O O La Mg O O Mg Mg O O La Mg O Mg Mg O", "tags": "10111101010011110011001101001001100010001001010101010111000000010100100111211111222121211122212122222212121112221111221211211111212212222222111211111111111111111", "positions_angstrom": [[0.913, 1.812, 9.735], [8.316, 8.392, 5.213], [4.318, 0.452, 13.15], [1.452, 6.713, 16.276], [0.756, 4.5, 12.744], [8.518, 4.939, 12.4], [6.318, 6.711, 5.034], [4.962, 10.41, 14.511], [1.421, 1.264, 5.288], [4.194, 9.593, 9.886], [6.534, 1.057, 5.713], [5.37, 5.598, 5.726], [4.332, 1.687, 10.081], [4.247, 5.772, 9.675], [7.523, 8.389, 11.117], [0.372, 3.199, 11.819], [9.181, 1.003, 5.354], [1.27, 0.757, 8.585], [7.499, 9.813, 11.937], [9.041, 1.361, 10.904], [0.269, 9.429, 5.489], [5.67, 9.144, 5.521], [6.114, 7.6, 10.893], [3.077, 7.606, 8.458], [2.613, 5.385, 7.329], [6.255, 4.946, 10.835], [7.86, 4.992, 7.89], [8.038, 2.604, 7.071], [5.27, 6.154, 10.923], [3.978, 0.631, 5.489], [2.709, 4.539, 5.945], [9.181, 6.086, 9.905], [2.81, 8.752, 9.592], [3.137, 3.019, 6.242], [5.168, 0.045, 7.786], [8.206, 8.943, 8.113], [1.563, 9.784, 9.235], [0.126, 0.5, 5.872], [1.202, 4.577, 5.353], [2.591, 0.856, 7.658], [9.396, 6.773, 15.526], [9.595, 8.329, 7.534], [6.825, 8.054, 5.796], [4.406, 6.272, 12.355], [2.78, 1.459, 6.157], [6.591, 0.556, 9.911], [8.992, 4.563, 5.551], [9.266, 6.076, 11.529], [10.44, 6.802, 5.56], [6.872, 1.892, 12.229], [10.389, 5.257, 6.033], [0.248, 7.684, 15.636], [3.793, 6.082, 8.17], [8.596, 7.494, 11.953], [9.437, 3.572, 9.583], [7.534, 0.781, 11.208], [3.939, 5.173, 5.057], [8.042, 10.459, 7.548], [7.034, 8.044, 7.424], [0.086, 0.824, 7.484], [4.993, 6.322, 7.126], [9.786, 8.22, 5.919], [7.77, 4.099, 6.541], [8.176, 8.806, 9.692], [9.235, 4.966, 8.76], [5.009, 0.42, 9.385], [6.305, 4.276, 5.882], [5.329, 0.082, 6.163], [10.174, 2.488, 10.529], [7.97, 1.132, 6.436], [10.423, 5.112, 7.668], [2.43, 8.161, 11.059], [3.071, 4.152, 15.752], [9.808, 3.426, 19.335], [5.781, 6.937, 22.912], [9.786, 1.701, 17.097], [5.466, 8.869, 14.173], [1.821, 3.06, 18.514], [2.428, 8.396, 18.168], [7.3, 7.061, 19.163], [8.544, 1.686, 21.149], [1.824, 8.682, 22.538], [4.41, 10.434, 21.439], [4.566, 10.292, 19.262], [9.658, 3.436, 21.438], [0.625, 4.976, 18.811], [5.822, 5.18, 20.956], [4.898, 5.353, 17.285], [9.854, 10.382, 19.304], [4.222, 1.68, 17.523], [8.223, 6.932, 22.964], [2.972, 10.433, 22.962], [3.295, 5.184, 21.15], [10.377, 4.567, 17.034], [0.531, 6.935, 22.91], [6.508, 5.873, 14.523], [5.781, 3.433, 22.913], [0.574, 8.682, 20.953], [2.972, 3.433, 22.966], [1.823, 5.183, 22.538], [8.223, 10.433, 22.962], [7.076, 8.682, 22.539], [4.746, 8.432, 17.164], [1.824, 1.681, 22.538], [4.688, 6.944, 19.306], [0.572, 5.184, 20.952], [7.702, 5.057, 17.696], [0.572, 8.825, 18.755], [4.975, 3.507, 19.248], [3.295, 1.685, 21.149], [8.546, 8.683, 21.149], [8.543, 5.184, 21.148], [5.908, 7.44, 15.427], [7.007, 10.341, 18.602], [7.175, 2.242, 17.662], [2.526, 5.394, 18.378], [8.222, 3.435, 22.966], [5.822, 1.675, 20.956], [6.114, 5.406, 18.894], [0.571, 1.674, 20.954], [3.544, 3.655, 17.618], [8.004, 3.412, 15.116], [7.074, 1.682, 22.54], [6.064, 8.549, 18.795], [3.444, 10.184, 17.508], [3.336, 6.831, 17.214], [0.365, 1.669, 18.77], [4.142, 4.997, 13.929], [4.409, 3.435, 21.442], [5.793, 1.538, 18.833], [2.972, 6.933, 22.963], [5.823, 8.681, 20.956], [10.225, 8.729, 16.903], [9.66, 10.434, 21.437], [7.075, 5.183, 22.54], [3.295, 8.683, 21.149], [0.532, 3.435, 22.908], [4.41, 6.935, 21.439], [5.782, 10.434, 22.912], [0.531, 10.434, 22.91], [0.901, 8.442, 14.399], [8.634, 3.449, 16.948], [10.227, 6.894, 19.047], [9.66, 6.934, 21.437], [7.242, 8.213, 16.828], [3.686, 10.26, 15.551], [1.646, 0.218, 18.181], [8.211, 10.465, 16.687], [6.623, 2.331, 14.273], [0.0, 4.469, 14.166], [5.24, 3.45, 13.363], [6.982, 3.872, 12.077], [1.192, 4.829, 15.581], [0.339, 5.88, 11.945], [3.943, 6.769, 15.175], [2.922, 8.382, 13.094], [8.622, 6.856, 17.499], [2.346, 4.61, 13.144], [8.573, 5.271, 14.358], [4.712, 1.917, 11.946], [6.254, 0.668, 15.182]]}, "structure_after_r2SCAN": {"cell_angstrom": [10.5, 10.5, 28.0], "elements": "O O O O Si O O Si O O O Si O O Si O O Si O O O O O O O O O O Si O Si O Si O O Si O Si O O O O Si O Si O O Si O O Si Si Si O O Si O O O O O Si Si O Si Si O Si Si Si O O O O O O O O O O O Hf Hf O Hf Hf O O O O O O O O O O O O O Hf O Hf O Hf O O O Hf O O O O Hf O O O O O Hf O Hf O Hf Hf Hf Hf Hf Hf Hf Hf O O O Hf Hf O O Hf O O O Hf O Hf O O O La Mg O O Mg Mg O O La Mg O Mg Mg O", "tags": "10111101010011110011001101001001100010001001010101010111000000010100100111211111222121211122212122222212121112221111221211211111212212222222111211111111111111111", "positions_angstrom": [[0.928, 1.831, 9.701], [8.316, 8.392, 5.213], [4.418, 0.166, 13.077], [1.442, 6.147, 16.249], [0.706, 4.317, 12.699], [8.504, 4.793, 12.337], [6.318, 6.711, 5.034], [5.025, 9.979, 14.373], [1.421, 1.264, 5.288], [4.162, 9.529, 9.886], [6.534, 1.057, 5.713], [5.37, 5.598, 5.726], [4.317, 1.626, 10.046], [4.239, 5.739, 9.667], [7.548, 8.273, 11.114], [0.323, 3.055, 11.765], [9.181, 1.003, 5.354], [1.27, 0.757, 8.585], [7.55, 9.698, 11.938], [9.041, 1.238, 10.772], [0.269, 9.429, 5.489], [5.67, 9.144, 5.521], [6.138, 7.466, 10.927], [3.076, 7.596, 8.429], [2.613, 5.385, 7.329], [6.275, 4.8, 10.751], [7.86, 4.992, 7.89], [8.038, 2.604, 7.071], [5.306, 6.014, 10.88], [3.978, 0.631, 5.489], [2.709, 4.539, 5.945], [9.209, 6.059, 9.926], [2.774, 8.722, 9.557], [3.137, 3.019, 6.242], [5.168, 0.045, 7.786], [8.206, 8.943, 8.113], [1.546, 9.781, 9.237], [0.126, 0.5, 5.872], [1.202, 4.577, 5.353], [2.591, 0.856, 7.658], [9.376, 6.258, 15.476], [9.595, 8.329, 7.534], [6.825, 8.054, 5.796], [4.41, 6.02, 12.308], [2.78, 1.459, 6.157], [6.554, 0.406, 9.916], [8.992, 4.563, 5.551], [9.265, 5.975, 11.544], [10.44, 6.802, 5.56], [6.923, 1.726, 12.176], [10.389, 5.257, 6.033], [0.254, 7.116, 15.571], [3.793, 6.082, 8.17], [8.609, 7.392, 11.988], [9.394, 3.546, 9.564], [7.563, 0.632, 11.144], [3.939, 5.173, 5.057], [8.042, 10.459, 7.548], [7.034, 8.044, 7.424], [0.086, 0.824, 7.484], [4.993, 6.322, 7.126], [9.786, 8.22, 5.919], [7.77, 4.099, 6.541], [8.18, 8.732, 9.695], [9.235, 4.966, 8.76], [4.98, 0.348, 9.368], [6.305, 4.276, 5.882], [5.329, 0.082, 6.163], [10.131, 2.421, 10.445], [7.97, 1.132, 6.436], [10.423, 5.112, 7.668], [2.353, 8.054, 10.981], [3.123, 3.647, 15.638], [9.872, 2.82, 19.181], [5.87, 6.318, 22.748], [9.827, 1.113, 16.92], [5.537, 8.452, 13.999], [1.873, 2.45, 18.339], [2.504, 7.824, 18.085], [7.337, 6.48, 19.004], [8.633, 1.066, 20.985], [1.913, 8.063, 22.374], [4.499, 9.815, 21.275], [4.621, 9.702, 19.108], [9.747, 2.816, 21.275], [0.681, 4.38, 18.634], [5.911, 4.561, 20.792], [4.952, 4.756, 17.143], [9.929, 9.79, 19.166], [4.284, 1.088, 17.362], [8.312, 6.312, 22.8], [3.06, 9.814, 22.798], [3.384, 4.565, 20.986], [10.462, 3.94, 16.872], [0.62, 6.316, 22.746], [6.454, 5.413, 14.424], [5.87, 2.814, 22.75], [0.663, 8.062, 20.789], [3.061, 2.814, 22.802], [1.912, 4.564, 22.374], [8.312, 9.814, 22.798], [7.165, 8.063, 22.375], [4.786, 7.882, 17.032], [1.913, 1.062, 22.374], [4.742, 6.347, 19.142], [0.661, 4.565, 20.788], [7.793, 4.47, 17.6], [0.637, 8.235, 18.606], [5.028, 2.907, 19.101], [3.384, 1.065, 20.986], [8.635, 8.063, 20.985], [8.632, 4.565, 20.984], [5.903, 7.028, 15.279], [7.059, 9.77, 18.448], [7.239, 1.679, 17.523], [2.594, 4.783, 18.28], [8.312, 2.816, 22.802], [5.911, 1.056, 20.792], [6.168, 4.804, 18.727], [0.66, 1.055, 20.79], [3.592, 3.067, 17.459], [8.004, 2.967, 14.994], [7.164, 1.062, 22.376], [6.121, 7.983, 18.633], [3.489, 9.614, 17.347], [3.381, 6.251, 17.135], [0.414, 1.069, 18.586], [4.157, 4.671, 13.824], [4.498, 2.815, 21.278], [5.852, 0.954, 18.664], [3.061, 6.314, 22.8], [5.912, 8.062, 20.792], [10.245, 8.188, 16.803], [9.749, 9.815, 21.273], [7.164, 4.564, 22.376], [3.384, 8.064, 20.985], [0.62, 2.816, 22.744], [4.499, 6.316, 21.275], [5.871, 9.815, 22.748], [0.62, 9.814, 22.746], [0.915, 7.884, 14.352], [8.693, 2.885, 16.786], [10.27, 6.294, 18.916], [9.749, 6.315, 21.273], [7.265, 7.696, 16.69], [3.734, 9.711, 15.385], [1.679, -0.38, 17.973], [8.242, 9.921, 16.49], [6.584, 1.945, 14.152], [-0.056, 4.138, 14.096], [5.192, 3.112, 13.277], [6.986, 3.688, 11.973], [1.263, 4.285, 15.419], [0.332, 5.748, 11.985], [3.948, 6.34, 15.117], [2.845, 8.011, 13.006], [8.633, 6.31, 17.396], [2.287, 4.414, 13.154], [8.541, 4.846, 14.299], [4.703, 1.667, 11.897], [6.297, 0.234, 15.084]]}, "run_times": ["melt and quench of 2 cells with the learned potential PET-MAD, 64 runs (161 atoms): 1,964 to 5,217 s each on 4 vCPUs (AMD EPYC, Intel Xeon).", "r²SCAN relaxation, 127 runs (161 atoms): 102 to 968 s each on 16 vCPUs (AMD EPYC, Intel Xeon).", "HSE06 single point, 4 runs (161 atoms): 380 to 702 s each on 16 vCPUs (AMD EPYC, Intel Xeon)."]}